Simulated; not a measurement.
{"formula": "Cs3ErSc2Te6", "space_group": "C2/m", "property": "effective masses", "method": {"name": "r²SCAN+rVV10 without spin–orbit coupling or phonons, as the bare bands' conductivity masses, averaged over each edge's carriers at 300 K", "program": "Our DFT code and BoltzTraP2 26.3.1", "known_error": "We have no test with 4f electrons in the core, and in our tests against HSE06 with spin–orbit coupling, r²SCAN's mean masses were 8% off for the electrons of 12 semiconductors and 13% off for the holes of nine, which were mostly too light."}, "notes": ["A carrier's mass is the harmonic mean over directions.", "The distance to the next band is the least at one k-point, among the states within 0.1 eV of the edge.", "Spin–orbit coupling on its heavy atoms can change the masses markedly.", "Real 4f levels, which are left out, can lie within the gap, and then take the place of a band edge.", "Coordinates of k are in the reciprocal axes of the conventional cell.", "The remaining notes are on the crystal's structure and ground state.", "Er is calculated as trivalent, with its 4f electrons held in the core, so their moment and levels are left out. Its PAW file is pslibrary's, regenerated with an added f projector that was set by agreement with VASP.", "The gap in r²SCAN+rVV10 is typically 20 to 30% too narrow, by our tests.", "With spin–orbit coupling a gap in r²SCAN+rVV10 is usually too narrow, so it needn't be nearer the real one than the gap without.", "The ground state's values with spin–orbit coupling are our DFT code's without it, plus the changes that VASP finds in r²SCAN, since our DFT code can't add it with our PAW files that hold 4f electrons in the core."], "caution": "Some of these results are doubtful; see the notes after them.", "values": {"electron_mass_mₑ": 0.56, "electron_masses_by_direction_mₑ": {"along a": 0.5, "along b": 0.5, "normal to the ab plane": 0.76}, "electron_density_of_states_mass_mₑ": 1.5, "effective_density_of_conduction_states_at_300_K_per_cm3": 4.4e+19, "conduction_bottom_at": "zone-boundary point k = (0.5, 0.5, −0.5)", "distance_to_the_next_conduction_band_eV": 0.17, "hole_mass_mₑ": 0.48, "hole_masses_by_direction_mₑ": {"along a": 0.34, "along b": 0.34, "normal to the ab plane": 3.0}, "hole_density_of_states_mass_mₑ": 0.99, "effective_density_of_valence_states_at_300_K_per_cm3": 2.5e+19, "valence_top_at": "Γ", "distance_to_the_next_valence_band_eV": 0.0}, "structure": {"cell": {"a": 7.56, "b": 13.093, "c": 9.162, "beta": 105.97}, "sites": [["Cs", "2a", 0, 0, 0], ["Cs", "4g", 0, 0.3368, 0], ["Er", "2d", 0, 0.5, 0.5], ["Sc", "4h", 0, 0.167, 0.5], ["Te", "4i", 0.2188, 0, 0.6835], ["Te", "8j", 0.2328, 0.3289, 0.6851]], "relaxed_in": "r²SCAN+rVV10", "starting_structure": "a calculated one from the Alexandria database"}, "ground_state": {"method": "r²SCAN+rVV10", "program": "our DFT code", "energy_above_hull_meV_per_atom": 4, "magnetic_order_without_4f_moments": "none"}, "notes_on_the_results": {"notes": ["Two bands meet at the valence top, to within 5 meV.", "HSE06 puts the conduction bottom at zone-boundary point k = (0, 1, 0), so the electrons' masses may differ from these.", "The remaining notes are on the crystal's structure and ground state.", "The ground state's band edges weren't searched for again with spin–orbit coupling, so its gap with that may be too wide."]}, "run_times": {"this_property": ["Our DFT code, r²SCAN+rVV10 single point with band energies, 6 runs (12 atoms, 3×3×3 k-mesh): from 13 s (bands at 42 k-points) to 46 s (bands at 320 k-points) on 16 vCPUs (Intel Xeon), summing to 3.4 min.", "BoltzTraP2, band interpolation and Boltzmann transport (12 atoms, 6 bands, 795 irreducible k-points): 27 s on 4 vCPUs (AMD EPYC).", "Together these used 56 vCPU-minutes."]}}